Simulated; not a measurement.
{"formula": "Na2PtSe2", "space_group": "Cmc2_1", "property": "point defect", "of": {"defect": "O on Se's site", "site": ["Se", "4a", 0, 0.2225, 0.503]}, "method": {"name": "r²SCAN supercell at one k-point, searched from several starting structures in PBEsol, corrected for its size, and set against HSE06's band edges", "program": "VASP 6.6.1, with our DFT code for the band edges and the permittivity, and pydefect 0.10.1 for the correction"}, "notes": ["The band edges are HSE06's, by our DFT code, 1.8 eV apart. Aligned by the mean electrostatic potential, HSE06's valence-band top lies 0.44 eV below r²SCAN's, and its conduction-band bottom 0.26 eV above r²SCAN's, whose gap is 1.13 eV with the supercell's settings. These values leave out spin–orbit coupling, which narrows the ground state's gap by 0.02 eV. Unless it is said below, a deep level stays put while those edges move, so its depth changes by that edge's shift.", "An electron that might trap itself beside it wasn't sought. Only the nearest neighbours are listed, so longer bonds may be left out.", "The remaining notes are on the crystal's structure and ground state.", "The gap in r²SCAN is typically 20 to 30% too narrow, by our tests."], "caution": "Some of these results are doubtful; see the notes after them.", "structure": {"cell": {"a": 3.709, "b": 10.748, "c": 11.309}, "sites": [["Na", "4a", 0, 0.0618, 0], ["Na", "4a", 0, 0.3253, 0.2287], ["Pt", "4a", 0, 0.3632, 0.882], ["Se", "4a", 0, 0.0511, 0.2611], ["Se", "4a", 0, 0.2225, 0.503]], "relaxed_in": "r²SCAN", "starting_structure": "a calculated one from the Materials Project"}, "values": {"stable_charges": null, "transition_levels": null, "formation_energy_with_fermi_level_at_valence_band_top_eV": null, "formation_energy_with_fermi_level_in_mid_gap_eV": null}, "ground_state": {"method": "r²SCAN", "program": "our DFT code", "energy_above_hull_meV_per_atom": 0, "magnetic_order": "none"}, "notes_on_the_results": {"notes": ["Charges from +2 to −2 were calculated, in a supercell of 50 atoms whose images lie 10.7 Å apart. There, at one mean-value k-point, away from Γ, VASP relaxed 17 defect structures with PBEsol, and then, with r²SCAN, the best at each charge that the defect held. A relaxation stops, often at its first step in the second functional, once it is predicted to gain under 4 meV more in the first or 8 meV in the second, and that gain is counted. One that runs out of steps may have up to 50 meV left. The size correction (after Kumagai and Oba) uses a static permittivity of 7.9 to 16.2 by axis. Of two sites it is on the one that is lowest at a charge of 0, by 0.00 eV in PBEsol. Its other charges were started only there, and on another site its levels may differ.", "The defect's levels aren't settled, since the search for a trapped hole found only one that has at most a quarter of its orbital on any one atom, and whose depth this method can't give.", "What follows is what came out all the same, and none of it is settled. The states that are counted give no level in the gap.", "At a charge of 0, it has 2 Pt at 2.16 Å and 3 Na at 2.44 to 2.47 Å, where Se had 2 Pt at 2.48 Å and 6 Na at 2.97 to 3.29 Å (of which 3 Na are now 3.27 to 3.98 Å away), and lies 0.8 Å off the site.", "At a charge of −2 it can rearrange, but the best such structure that was found misses being stable by 0.17 eV where it comes nearest: it has 1 Pt at 2.05 Å and 4 Na at 2.26 to 2.93 Å, where Se had 2 Pt at 2.48 Å and 6 Na at 2.97 to 3.29 Å (of which 2 Na are now 3.26 to 4.04 Å away and 1 Pt is now 3.31 Å away), and lies 0.9 Å off the site, and one Na atom has moved 1.0 Å towards the defect's site.", "Formation energy, not settled: 1.04 eV with the Fermi level in mid-gap (1.04 eV at the valence-band top and 1.04 eV at the conduction-band bottom), under the conditions of growth that favour the defect most, with chemical potentials, counted from the elements at 0 K, of −1.88 eV for O and −1.04 eV for Se, in equilibrium with elemental Pt, solid Na₂Se from the Materials Project and solid Na₂SeO₃ from the Materials Project.", "These further numbers aren't settled. At a charge of +1 the search for a trapped hole found one that is bound by 0.13 eV, but only 24% of it lies on its leading atom. The distortion that traps the hole costs 0.29 eV, so that its light would peak at 1.41 eV.", "The remaining notes are on the crystal's structure and ground state.", "An estimate puts this formula's other structure higher. It rests on a stored DFT result in our DFT code's r²SCAN+rVV10, shifted by a fit to the scale of our DFT code's r²SCAN. Only the shift depends on a structure that a learned potential relaxed."], "on_the_method": {"known_error": "This sort of defect wasn't checked systematically, but donors' levels deeper than 0.1 eV were 0.4 eV from measured ones on average, and anion vacancies' 0.6 eV; formation energies were 0.5 eV off for Schottky and Frenkel pairs, nearly all in halides, and a like calculation of neutral oxygen vacancies was 0.8 eV off."}}, "run_times": {"this_property": ["Our DFT code, r²SCAN single point (10 atoms, 48 k-points): 9 s on 4 vCPUs (AMD EPYC).", "Our DFT code, HSE06 single point with band energies (10 atoms, 96 k-points, bands at 4 k-points): 2.0 min on 16 vCPUs (AMD EPYC).", "Our DFT code, r²SCAN single point with band energies (10 atoms, 96 k-points, bands at 4 k-points): 14 s on 4 vCPUs (AMD EPYC).", "Our DFT code, r²SCAN DFPT Γ-point phonons, permittivity and Born charges with their ground state (10 atoms, 80 k-points, further k-points of its own for the field's response): 51 s on 16 vCPUs (AMD EPYC).", "pydefect, finite-size charge corrections, 17 runs: 2 to 4 s each on 4 vCPUs (Intel Xeon), summing to 37 s.", "Its runs, timed or not, include those on the perfect crystal, and any on an element, but not those behind its hull of competing phases."]}}